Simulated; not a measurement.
{"formula": "SnH5C2PO3", "space_group": "Cc", "property": "phonon spectrum", "method": {"name": "harmonic phonons by finite displacements in r²SCAN+rVV10", "program": "The DFT code for the forces and phonopy 4.13 for the interpolation, with our own scripts for the force constants and sums", "known_error": "In our tests of r²SCAN on insulators without moments, the highest optical frequency at Γ, without any longitudinal shift, was typically 1.3% from the measured one (91 crystals) and the entropy at 298 K 1.2% (62), with nine in ten within about 6 and 4%, but one soft polar mode was 30% too low."}, "notes": ["The force constants are from frozen waves at 6 distinct wavevectors, on a superlattice that is at least 9 Å across.", "The LO–TO splitting is from Born charges and ε∞ found by perturbation theory with r²SCAN.", "The sums over the modes are given whether or not the crystal survives to each temperature, and leave out anharmonicity and thermal expansion.", "An instability between the calculated wavevectors could be missed, as could a weak one to a uniform strain.", "The Debye temperature is that of a Debye spectrum with the same mean frequency, and can lie far from the usual one, which rests on the sound waves.", "The dispersion's lines are in the reciprocal axes of the conventional cell, and run from Γ up to the wave that doubles the primitive cell. A point with * is interpolated, which is least sure for the lowest branches, and can make a real mode imaginary. At ζ = 0 the longitudinal modes have their shift for that direction. On a superlattice under 10 Å across, a low mode with * can be off by half or more, as one was in our test of HfVGe. Here the interpolation may well make the lowest modes too soft.", "Wavevectors q are in the reciprocal axes of the conventional cell. After ≡ comes the shortest equivalent one.", "The values leave out spin–orbit coupling.", "The remaining notes are on the crystal's structure and ground state.", "The gap in r²SCAN+rVV10 is typically 20 to 30% too narrow, by our tests."], "caution": "Some of these results are doubtful; see the notes after them.", "structure": {"cell": {"a": 4.597, "b": 18.291, "c": 6.396, "beta": 99.19}, "sites": [["Sn", "4a", 0, 0.0707, 0], ["H", "4a", 0.0702, 0.2632, 0.188], ["H", "4a", 0.1562, 0.3739, 0.8399], ["H", "4a", 0.2418, 0.2433, 0.9662], ["H", "4a", 0.3222, 0.1696, 0.366], ["H", "4a", 0.411, 0.3044, 0.1615], ["C", "4a", 0.0313, 0.3497, 0.9548], ["C", "4a", 0.1988, 0.2866, 0.0749], ["P", "4a", 0.4401, 0.0774, 0.621], ["O", "4a", 0.2245, 0.4647, 0.2136], ["O", "4a", 0.231, 0.0273, 0.4747], ["O", "4a", 0.3017, 0.1122, 0.7995]], "relaxed_in": "r²SCAN+rVV10", "starting_structure": "a measured one from the Crystallography Open Database"}, "values": {"has_imaginary_modes": null, "highest_frequency_cm-1": 3101, "optical_frequencies_at_gamma_cm-1": [60, 70, 85, 90, 93, 107, 122, 122, 126, 154, 154, 164, 173, 195, 213, 230, 247, 254, 255, 285, 286, 348, 360, 411, 427, 476, 493, 494, 497, 558, 563, 729, 736, 752, 755, 957, 961, 984, 986, 1000, 1003, 1022, 1024, 1044, 1057, 1061, 1089, 1260, 1268, 1283, 1287, 1393, 1396, 1434, 1435, 1484, 1485, 1505, 1509, 3009, 3009, 3018, 3019, 3063, 3063, 3089, 3092, 3101, 3101], "frequencies_at_zone_boundary_cm-1": {"q = (1, 0, 0) ≡ (0, 1, 0)": [13, 28, 40, 53, 70, 87, 90, 100, 107, 112, 119, 134, 149, 151, 164, 174, 201, 216, 233, 243, 251, 260, 280, 291, 349, 360, 412, 426, 476, 492, 494, 509, 564, 564, 732, 736, 753, 755, 960, 968, 982, 988, 1001, 1006, 1020, 1025, 1046, 1057, 1061, 1110, 1260, 1268, 1284, 1287, 1393, 1396, 1434, 1435, 1484, 1485, 1505, 1509, 3009, 3009, 3019, 3019, 3063, 3063, 3089, 3092, 3101, 3101], "q = (1/2, 1/2, 1/2)": [31, 52, 57, 62, 75, 81, 87, 100, 121, 124, 130, 138, 145, 149, 169, 170, 206, 208, 235, 237, 252, 255, 281, 286, 353, 354, 408, 408, 484, 486, 498, 498, 561, 562, 729, 731, 758, 759, 957, 961, 987, 990, 1000, 1009, 1031, 1032, 1058, 1060, 1082, 1084, 1259, 1266, 1284, 1287, 1391, 1403, 1430, 1431, 1482, 1487, 1500, 1506, 3010, 3011, 3019, 3019, 3062, 3063, 3090, 3092, 3101, 3101], "q = (1/2, 1/2, 0)": [42, 62, 67, 80, 82, 85, 94, 98, 118, 121, 126, 133, 148, 149, 151, 189, 198, 214, 233, 243, 256, 258, 282, 298, 351, 357, 392, 411, 476, 483, 488, 508, 563, 570, 729, 731, 759, 759, 960, 964, 989, 991, 1000, 1009, 1023, 1043, 1058, 1059, 1071, 1095, 1262, 1265, 1286, 1286, 1396, 1397, 1430, 1431, 1484, 1484, 1504, 1504, 3010, 3011, 3019, 3019, 3062, 3063, 3091, 3091, 3101, 3101], "q = (1, 0, 1/2) ≡ (0, 1, 1/2)": [44, 44, 51, 51, 81, 81, 94, 94, 117, 117, 120, 120, 148, 148, 172, 172, 205, 205, 242, 242, 271, 271, 284, 284, 357, 357, 417, 417, 475, 475, 506, 506, 562, 562, 732, 732, 754, 754, 965, 965, 985, 985, 1005, 1005, 1024, 1024, 1058, 1058, 1093, 1093, 1264, 1264, 1287, 1287, 1396, 1396, 1435, 1435, 1484, 1484, 1507, 1507, 3010, 3010, 3019, 3019, 3063, 3063, 3091, 3091, 3101, 3101], "q = (0, 0, 1/2)": [49, 49, 56, 56, 79, 79, 90, 90, 114, 114, 123, 123, 147, 147, 174, 174, 205, 205, 242, 242, 272, 272, 284, 284, 357, 357, 418, 418, 476, 476, 506, 506, 562, 562, 732, 732, 754, 754, 966, 966, 985, 985, 1004, 1004, 1023, 1023, 1058, 1058, 1094, 1094, 1264, 1264, 1286, 1286, 1396, 1396, 1435, 1435, 1484, 1484, 1507, 1507, 3010, 3010, 3019, 3019, 3063, 3063, 3091, 3091, 3101, 3101]}, "dispersion_cm-1": {"(ζ, 0, 0)": {"ζ = 0": [0, 0, 0, 60, 70, 85, 93, 94, 107, 122, 123, 126, 154, 164, 165, 178, 210, 213, 239, 247, 254, 255, 285, 286, 350, 360, 423, 427, 476, 493, 494, 497, 558, 568, 729, 736, 752, 755, 957, 973, 986, 989, 1003, 1010, 1024, 1044, 1057, 1061, 1088, 1089, 1260, 1270, 1283, 1287, 1393, 1396, 1434, 1435, 1484, 1485, 1505, 1509, 3009, 3009, 3018, 3019, 3063, 3063, 3089, 3092, 3101, 3101], "ζ = 1/2*": [42, 63, 66, 80, 82, 85, 96, 96, 118, 120, 126, 133, 148, 149, 151, 189, 198, 214, 233, 243, 257, 258, 282, 298, 351, 357, 392, 411, 476, 483, 488, 508, 563, 570, 729, 731, 759, 759, 960, 964, 989, 991, 1000, 1009, 1023, 1043, 1058, 1059, 1071, 1095, 1262, 1265, 1286, 1286, 1396, 1397, 1431, 1431, 1484, 1484, 1504, 1504, 3011, 3011, 3019, 3019, 3063, 3063, 3091, 3091, 3101, 3101], "ζ = 1": [13, 28, 40, 53, 70, 87, 90, 100, 107, 112, 119, 134, 149, 151, 164, 174, 201, 216, 233, 243, 251, 260, 280, 291, 349, 360, 412, 426, 476, 492, 494, 509, 564, 564, 732, 736, 753, 755, 960, 968, 982, 988, 1001, 1006, 1020, 1025, 1046, 1057, 1061, 1110, 1260, 1268, 1284, 1287, 1393, 1396, 1434, 1435, 1484, 1485, 1505, 1509, 3009, 3009, 3019, 3019, 3063, 3063, 3089, 3092, 3101, 3101]}, "(0, ζ, 0)": {"ζ = 0": [0, 0, 0, 63, 70, 85, 90, 94, 107, 122, 124, 126, 154, 155, 164, 173, 195, 219, 230, 247, 254, 255, 285, 287, 348, 361, 411, 427, 476, 493, 494, 508, 563, 564, 733, 736, 753, 755, 961, 966, 984, 988, 1000, 1006, 1022, 1024, 1044, 1057, 1061, 1111, 1260, 1268, 1283, 1288, 1393, 1396, 1434, 1435, 1484, 1485, 1505, 1509, 3009, 3009, 3019, 3019, 3063, 3063, 3089, 3092, 3101, 3101], "ζ = 1/2*": [9, 19, 27, 56, 75, 82, 90, 99, 106, 118, 121, 130, 151, 153, 164, 174, 198, 218, 232, 246, 252, 258, 282, 289, 349, 361, 411, 427, 476, 493, 494, 508, 563, 564, 733, 736, 753, 755, 961, 967, 983, 988, 1001, 1006, 1021, 1024, 1045, 1057, 1061, 1110, 1260, 1268, 1283, 1288, 1393, 1396, 1434, 1435, 1484, 1485, 1505, 1509, 3009, 3009, 3019, 3019, 3063, 3063, 3089, 3092, 3101, 3101], "ζ = 1": [13, 28, 40, 53, 70, 87, 90, 100, 107, 112, 119, 134, 149, 151, 164, 174, 201, 216, 233, 243, 251, 260, 280, 291, 349, 360, 412, 426, 476, 492, 494, 509, 564, 564, 732, 736, 753, 755, 960, 968, 982, 988, 1001, 1006, 1020, 1025, 1046, 1057, 1061, 1110, 1260, 1268, 1284, 1287, 1393, 1396, 1434, 1435, 1484, 1485, 1505, 1509, 3009, 3009, 3019, 3019, 3063, 3063, 3089, 3092, 3101, 3101]}, "(0, 0, ζ)": {"ζ = 0": [0, 0, 0, 60, 73, 85, 92, 93, 107, 122, 126, 127, 154, 155, 164, 182, 196, 213, 236, 247, 255, 268, 285, 286, 353, 360, 413, 427, 484, 493, 497, 508, 558, 565, 729, 738, 752, 755, 957, 971, 985, 986, 1003, 1005, 1022, 1024, 1057, 1060, 1089, 1092, 1260, 1268, 1283, 1287, 1393, 1396, 1434, 1435, 1484, 1485, 1505, 1509, 3009, 3009, 3018, 3019, 3063, 3063, 3089, 3092, 3101, 3101], "ζ = 1/4*": [28, 30, 43, 59, 72, 82, 90, 96, 109, 121, 125, 126, 148, 151, 168, 180, 200, 209, 237, 247, 262, 271, 284, 285, 354, 360, 414, 425, 480, 482, 503, 507, 560, 564, 730, 736, 753, 755, 960, 970, 985, 986, 1003, 1004, 1022, 1024, 1057, 1059, 1091, 1094, 1261, 1267, 1284, 1287, 1394, 1396, 1435, 1435, 1484, 1484, 1506, 1508, 3009, 3009, 3018, 3019, 3063, 3063, 3090, 3092, 3101, 3101], "ζ = 1/2": [49, 49, 56, 56, 79, 79, 90, 90, 114, 114, 123, 123, 147, 147, 174, 174, 205, 205, 242, 242, 272, 272, 284, 284, 357, 357, 418, 418, 476, 476, 506, 506, 562, 562, 732, 732, 754, 754, 966, 966, 985, 985, 1004, 1004, 1023, 1023, 1058, 1058, 1094, 1094, 1264, 1264, 1286, 1286, 1396, 1396, 1435, 1435, 1484, 1484, 1507, 1507, 3010, 3010, 3019, 3019, 3063, 3063, 3091, 3091, 3101, 3101]}}, "density_of_states": {"bin_width_cm-1": 200, "percent_of_modes": [23, 14, 11, 6, 6, 11, 8, 9, 0, 0, 0, 0, 0, 0, 0, 14]}, "mean_frequency_cm-1": 984, "mean_frequency_by_element_cm-1": {"Sn": 124, "H": 1631, "C": 738, "P": 607, "O": 480}, "debye_temperature_of_the_mean_frequency_K": 1887, "widest_gap_cm-1": 1500, "branch_groups": [{"branches": 18, "range_cm-1": [0, 219], "kinetic_energy_percent": {"Sn": 29, "O": 27, "C": 23, "H": 13}}, {"branches": 6, "range_cm-1": [230, 298], "kinetic_energy_percent": {"O": 34, "H": 31, "C": 20, "Sn": 11}}, {"branches": 2, "range_cm-1": [348, 362], "kinetic_energy_percent": {"O": 63, "H": 15}}, {"branches": 2, "range_cm-1": [392, 427], "kinetic_energy_percent": {"O": 80}}, {"branches": 4, "range_cm-1": [472, 509], "kinetic_energy_percent": {"O": 67, "P": 15}}, {"branches": 2, "range_cm-1": [557, 572], "kinetic_energy_percent": {"O": 59, "P": 25}}, {"branches": 2, "range_cm-1": [728, 738], "kinetic_energy_percent": {"C": 35, "P": 30, "H": 20, "O": 15}}, {"branches": 2, "range_cm-1": [752, 759], "kinetic_energy_percent": {"H": 71, "C": 21}}, {"branches": 4, "range_cm-1": [955, 991], "kinetic_energy_percent": {"O": 38, "H": 35, "C": 15, "P": 12}}, {"branches": 8, "range_cm-1": [999, 1111], "kinetic_energy_percent": {"O": 31, "H": 29, "C": 21, "P": 20}}, {"branches": 2, "range_cm-1": [1259, 1270], "kinetic_energy_percent": {"H": 81, "C": 18}}, {"branches": 2, "range_cm-1": [1283, 1288], "kinetic_energy_percent": {"H": 62, "C": 37}}, {"branches": 2, "range_cm-1": [1391, 1403], "kinetic_energy_percent": {"H": 83, "C": 17}}, {"branches": 2, "range_cm-1": [1430, 1435], "kinetic_energy_percent": {"H": 93}}, {"branches": 2, "range_cm-1": [1481, 1488], "kinetic_energy_percent": {"H": 97}}, {"branches": 2, "range_cm-1": [1499, 1509], "kinetic_energy_percent": {"H": 97}}, {"branches": 2, "range_cm-1": [3009, 3011], "kinetic_energy_percent": {"H": 95}}, {"branches": 2, "range_cm-1": [3018, 3019], "kinetic_energy_percent": {"H": 97}}, {"branches": 2, "range_cm-1": [3062, 3063], "kinetic_energy_percent": {"H": 91}}, {"branches": 2, "range_cm-1": [3089, 3092], "kinetic_energy_percent": {"H": 91}}, {"branches": 2, "range_cm-1": [3101, 3101], "kinetic_energy_percent": {"H": 91}}], "zero_point_energy_meV_per_atom": 182.9, "vibrational_free_energy_meV_per_atom": {"50 K": 183, "100 K": 181, "200 K": 173, "298 K": 160, "600 K": 99, "1000 K": -22}, "vibrational_entropy_J_per_K_mol_atoms": {"50 K": 1.9, "100 K": 4.9, "200 K": 10.1, "298 K": 14.3, "600 K": 24.3, "1000 K": 33.8}, "isochoric_heat_capacity_J_per_K_mol_atoms": {"50 K": 3.0, "100 K": 5.8, "200 K": 9.3, "298 K": 11.7, "600 K": 16.9, "1000 K": 20.2}, "isochoric_specific_heat_at_298_K_J_per_g_K": 0.619, "mean_on_site_force_constant_N_per_m": {"Sn": 176, "H": 222, "C": 777, "P": 924, "O": 317}, "rms_displacement_along_one_axis_at_298_K_Å": null, "rms_displacement_along_one_axis_at_0_K_Å": null, "rms_displacement_by_axis_at_298_K_Å": null}, "ground_state": {"method": "r²SCAN+rVV10", "program": "dft", "energy_above_hull_meV_per_atom": 17, "magnetic_order": "none"}, "notes_on_the_results": {"notes": ["No mode is imaginary at the wavevectors that were calculated. Between them the interpolation dips to 18i cm⁻¹ in a few modes, which is probably its own error. Calculated directly at q = (1/6, 1/6, 0), where it gave 17i, the lowest mode is 22 cm⁻¹.", "The mode of 13 cm⁻¹ at the zone-boundary point q = (1, 0, 0) ≡ (0, 1, 0) is within the calculation's noise of zero, and so might be imaginary.", "The optical frequencies at Γ are without the shift of the longitudinal modes, which takes none above the highest.", "The zone's boundary is listed only where a wave doubles the cell. The softest mode there has 54% of its kinetic energy on Sn, 22% on O and 14% on P, and moves the atoms mostly along a.", "The displacements are unsettled and may be far off, and the sums at 50 to 200 K are less sure than the rest, since they rest on the longest waves, which the interpolation makes too soft."]}, "run_times": {"this_property": ["r²SCAN+rVV10 single point, 2 runs (24 atoms, 48 k-points): 30 s each on 4 vCPUs (AMD EPYC).", "r²SCAN+rVV10 single point, 396 runs: from 5 s (24 atoms, 48 k-points) to 49 s (144 atoms, 8 k-points) on 16 vCPUs, summing to 1.8 h.", "r²SCAN DFPT permittivity and Born charges with their ground state (24 atoms, 40 k-points, further k-points of its own for the field's response): 10 s on 16 vCPUs (AMD EPYC).", "phonopy, phonon spectrum and thermal properties from given force constants (24 atoms): 17 s on 4 vCPUs (AMD EPYC).", "phonopy, phonon density of states from given force constants (24 atoms): 8 s on 4 vCPUs (AMD EPYC).", "phonopy, phonon dispersion from given force constants (24 atoms): 3 s on 4 vCPUs (AMD EPYC).", "Together these used 28 vCPU-hours."]}}